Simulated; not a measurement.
{"formula": "Sr2Ca3Pt2", "space_group": "C2/m", "property": "optical response and colour of a metal", "method": {"name": "r²SCAN", "program": "dft", "known_error": "In our tests on 21 metals, its reflectance near 633 nm missed the measured one by 4 percentage points in the median, but by 19 to 28 in copper, TiN and AuAl₂, and in an earlier test by 38 in VN."}, "notes": ["The spectrum is that of independent particles, without local fields or spin–orbit coupling. The free electrons' damping isn't calculated, but taken as 0.1 eV. The transitions between bands are smeared by 0.1 eV, and their lifetimes, which would smooth peaks and dips, are left out.", "A reflectance is a flat surface's at normal incidence, and the colour is that of its mirror reflection in daylight. They and ε are means over polarisations. The film is free-standing and has that mean ε, and the sunlight is AM1.5G. The sphere is far smaller than the wavelength, and a value for a range is a mean over photon energy. The dip is the lowest clear local minimum from 390 to 750 nm, and its place is only rough.", "The lowest plasmon is taken as the first energy at which ε₁ rises through zero with an ε₂ under 2, or under 5 if that zero is sharp. The strongest peak of energy loss can lie far higher."], "values": {"unscreened_plasma_energy_of_free_electrons_eV": 2.28, "least_unscreened_plasma_energy_over_polarisations_eV": 2.03, "polarisation_of_plasmon_and_onset": "in the direction in which the crystal conducts best", "lowest_plasmon_eV": 7.08, "interband_onset_eV": null, "reflectance_percent": {"450 nm": 39, "550 nm": 60, "633 nm": 58, "650 nm": 59}, "permittivity_at_633_nm": {"ε1": -5.9, "ε2": 11}, "dip_in_reflectance": {"wavelength_nm": 400, "reflectance_percent": 29}, "interband_ε2": {"0.5 eV": 59, "0.75 eV": 49, "1 eV": 30, "1.25 eV": 24, "1.5 eV": 18, "2 eV": 10, "3 eV": 4.5, "5 eV": 3.5}, "plasmonic_quality_−ε1/ε2_at_633_nm": 0.56, "colour_CIELAB": {"L*": 81, "a*": -6, "b*": 19, "C*": 20}, "sunlight_absorbed_by_an_opaque_piece_percent": 42, "daylight_through_a_10_nm_film_percent": 46, "width_of_hyperbolic_range_eV": 0.0, "absorption_of_a_small_sphere_in_water_um2_per_um3": {"400 to 700 nm": 39, "700 to 1350 nm": 6.9}, "mean_interband_ε2_from_800_to_2500_nm": 35}, "structure": {"cell": {"a": 12.849, "b": 4.217, "c": 8.879, "beta": 114.11}, "sites": [["Sr", "4i", 0.3363, 0, 0.1934], ["Ca", "2a", 0, 0, 0], ["Ca", "4i", 0.1329, 0, 0.4292], ["Pt", "4i", 0.3314, 0, 0.7788]], "relaxed_in": "r²SCAN", "starting_structure": "a calculated one from the Alexandria database"}, "ground_state": {"method": "r²SCAN", "program": "dft", "energy_above_hull_meV_per_atom": 37, "magnetic_order": "none"}, "notes_on_the_results": {"notes": ["The free electrons' plasma energy is 2.28 eV (2.5 along b, 2.3 at 38° from a and 2.0 at 14° from c). The plasmon is given for light polarised in the direction in which the crystal conducts best. That polarisation's ε₁ first rises through zero at 0.36 eV, but with an ε₂ of 62 that is too damped to count as a plasmon. The lowest zero that is sharp, or has little loss, is the plasmon at 7.08 eV.", "Up to 8 eV, the mean ε₂ of the transitions between bands has a local peak of 6.2 at 3.9 eV. For light polarised in the direction in which the crystal conducts best, the ε₂ of the transitions between bands is already over 1 at 0.3 eV, the lowest energy that is looked at, so no onset is given. A clear window, in which it stays under 1 just above the plasmon, is looked for only where the plasmon lies under 5 eV.", "At 633 nm, by axis, ε is −9.4 + 8.7i at 24° from a, −5.7 + 12i at 48° from c and −2.7 + 11i along b. Depending on the polarisation, the reflectance runs from 50 to 68%, a contrast of 18 points.", "Between 0.5 and 5 eV, a small sphere of it in water absorbs with its most prominent peak at 2.63 eV, where its cross-section for each volume is 61 μm² per μm³ and ε is −2.6 + 3.2i for the polarisation that absorbs most. By 5 eV that cross-section has risen further, to 100. The sphere's plasmon needs ε₁ near −3.5 and a small ε₂.", "From 6.97 eV to 7.64 eV, ε₁ is negative for one polarisation and positive for another, and that is the widest of several such stretches. But to count as hyperbolic it has to be larger in size than ε₂ in both, and no such range is 0.05 eV wide. Within that stretch it comes nearest at 7.44 eV, where ε is −0.17 + 2.0i at 39° from a and 0.16 + 1.9i at 14° from c."]}, "run_times": {"this_property": ["r²SCAN single point with independent-particle optics (7 atoms, 288 k-points, 139 bands, k·p interpolation between the k-points): 2.7 min on 4 vCPUs (AMD EPYC)."]}}